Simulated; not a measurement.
{"material": "amorphous Ga₂O₃ on InAlAs₂", "family": "amorphous insulators on silicon, germanium and other cubic channels", "design": {"channel": "InAlAs2", "host": "Ga", "guest": null, "share": 0.2, "nitrogen": 0}, "what": "one periodic stack of amorphous Ga₂O₃ and InAlAs₂(001), with two interfaces", "formula": "Al24Ga68In24As40O114", "method": "A stack is periodic, with two abrupt interfaces on InAlAs₂(001), and has no native oxide, interlayer, hydrogen or fixed charge. Both of the channel's faces end in Al and In. The insulator has just enough extra anions to take the electrons of the faces' cut bonds. The channel is an unstrained, ordered cell of eight atoms, and not a random alloy. The insulator was melted and quenched between the faces by the learned potential PET-MAD, with every mass set to 25 u, under restraints that keep the channel whole, its back bonds free of anions, the anions apart and the film unpolarised. Then r²SCAN relaxed it for up to about eight steps at one k-point, with the channel's inner planes held, and lined up the two sides by the potentials at their atoms. The insulator's edges are medians over 6 cells of the glass alone, which PET-MAD quenched and r²SCAN relaxed. They are from PBE0 with 1/ε∞ of exact exchange, in one snapshot of PET-MAD's zero-point and 300 K vibrations. The channel's edges are HSE06's at r²SCAN's lattice, with the valence edge raised as spin–orbit coupling raises r²SCAN's. The code is our DFT code, but for the channel's lattice and spin–orbit shift and the glass's ε∞, which are VASP's.", "check_against_measurements": {"summary": "This method failed its check, against internal photoemission from one group on 12 channels and photoemission from seven groups on silicon. Between channels, a change in the insulator's conduction edge over the channel's valence edge was 0.68 eV off (root mean square), where 0.5 was allowed and predicting no change gives 0.70. A change of insulator was 0.69 eV off for electrons, against 0.64, and 0.87 for holes, against 0.92. Without silica, both were about twice as far off as predicting no change. Against internal photoemission, the conduction edges of insulators other than silica lay 0.5 eV too low on silicon, on average, and 0.5 eV too high on germanium. Barriers for holes were 0.7 eV too high on average, and Al₂O₃'s and HfO₂'s on silicon 0.9 to 2.3 eV too high. Nine of the alloy channels weren't compared, SiGe among them. The channel's gap, which the barrier for electrons subtracts, is unchecked, as are the density, the permittivity and the bonds.", "properties": {}}, "caveats": ["The potential feels no long-range field, and it sets where the ions near the interface end up, and so the interface's dipole. Melting eight pairs again in r²SCAN moved their mean barriers by up to 0.7 eV, and the standard errors leave that out.", "A stack has a gap if r²SCAN gives it over 0.3 eV at its one k-point. The others are averaged in, and the mean is unsound if they are the majority.", "By our own rule, a cell is partly crystallised if its cations' strongest Bragg peak is over half a perfect crystal's. Glassy ones have 0.15 to 0.4 of it, and some lie between.", "The hybrid's gaps of these glasses can miss those of real films by about 2 eV either way. Silica's is 9.9 eV against a measured 8.9 (Afanas'ev and Stesmans, 2000)."], "this_stack": {"electron_barrier_ev": -0.379, "hole_barrier_ev": 3.703, "r2scan_gap_at_one_k_point_ev": 0.769}, "mean_of_all_stacks": {"electron_barrier_ev": -0.553, "hole_barrier_ev": 3.878, "percent_with_a_gap": 100.0}, "partly_crystallised": false, "strongest_bragg_peak_of_the_cations": 0.155, "mean_atom_of_the_channel_faces": {"bonds_to_insulator_anions": 2.188, "bonds_to_insulator_cations": 0.5, "bonds_along_the_face": 0.0, "share_with_under_four_bonds": 0.0}, "largest_force_left_ev_angstrom": 0.054, "quench_ps": 14.4, "structure_from_learned_potential": {"lattice_angstrom": [[11.771, 0.0, 0.0], [0.0, 11.771, 0.0], [0.0, 0.0, 33.617]], "sites_fractional": [["Al", 0.0372, 0.0219, 0.446], ["In", 0.2351, 0.2366, 0.4207], ["Al", 0.0137, 0.4987, 0.4683], ["In", 0.2787, 0.7977, 0.429], ["Al", 0.5045, 0.9975, 0.4494], ["In", 0.7235, 0.2453, 0.4315], ["Al", 0.5059, 0.529, 0.4352], ["In", 0.7329, 0.7495, 0.426], ["As", 0.0957, 0.3905, 0.3979], ["As", 0.397, 0.12, 0.3925], ["As", 0.1094, 0.8891, 0.3928], ["As", 0.3788, 0.632, 0.3909], ["As", 0.6056, 0.3891, 0.3911], ["As", 0.8934, 0.1299, 0.3999], ["As", 0.6041, 0.8885, 0.3906], ["As", 0.8986, 0.6208, 0.4013], ["Al", 0.9985, 0.2545, 0.3523], ["In", 0.2541, 0.0049, 0.3491], ["Al", 0.9987, 0.7497, 0.3524], ["In", 0.2433, 0.4966, 0.3512], ["Al", 0.4983, 0.2515, 0.3494], ["In", 0.7567, 0.0047, 0.3522], ["Al", 0.5027, 0.753, 0.3489], ["In", 0.7597, 0.5086, 0.3518], ["As", 0.1142, 0.125, 0.3064], ["As", 0.3858, 0.375, 0.3064], ["As", 0.1142, 0.625, 0.3064], ["As", 0.3858, 0.875, 0.3064], ["As", 0.6142, 0.125, 0.3064], ["As", 0.8858, 0.375, 0.3064], ["As", 0.6142, 0.625, 0.3064], ["As", 0.8858, 0.875, 0.3064], ["Al", 0.0, 0.0, 0.2626], ["In", 0.25, 0.25, 0.2626], ["Al", 0.0, 0.5, 0.2626], ["In", 0.25, 0.75, 0.2626], ["Al", 0.5, 0.0, 0.2626], ["In", 0.75, 0.25, 0.2626], ["Al", 0.5, 0.5, 0.2626], ["In", 0.75, 0.75, 0.2626], ["As", 0.1142, 0.375, 0.2188], ["As", 0.3858, 0.125, 0.2188], ["As", 0.1142, 0.875, 0.2188], ["As", 0.3858, 0.625, 0.2188], ["As", 0.6142, 0.375, 0.2188], ["As", 0.8858, 0.125, 0.2188], ["As", 0.6142, 0.875, 0.2188], ["As", 0.8858, 0.625, 0.2188], ["Al", 0.0, 0.25, 0.1751], ["In", 0.25, 0.0, 0.1751], ["Al", 0.0, 0.75, 0.1751], ["In", 0.25, 0.5, 0.1751], ["Al", 0.5, 0.25, 0.1751], ["In", 0.75, 0.0, 0.1751], ["Al", 0.5, 0.75, 0.1751], ["In", 0.75, 0.5, 0.1751], ["As", 0.1142, 0.125, 0.1313], ["As", 0.3858, 0.375, 0.1313], ["As", 0.1142, 0.625, 0.1313], ["As", 0.3858, 0.875, 0.1313], ["As", 0.6142, 0.125, 0.1313], ["As", 0.8858, 0.375, 0.1313], ["As", 0.6142, 0.625, 0.1313], ["As", 0.8858, 0.875, 0.1313], ["Al", 0.0074, 0.9943, 0.0874], ["In", 0.2562, 0.2433, 0.0861], ["Al", 0.0073, 0.4949, 0.0864], ["In", 0.2467, 0.752, 0.084], ["Al", 0.5033, 0.9974, 0.0878], ["In", 0.7568, 0.2405, 0.0861], ["Al", 0.4942, 0.504, 0.088], ["In", 0.7597, 0.743, 0.0881], ["As", 0.1178, 0.3667, 0.0408], ["As", 0.393, 0.1155, 0.0426], ["As", 0.0993, 0.8652, 0.0414], ["As", 0.3852, 0.6232, 0.0396], ["As", 0.6046, 0.3664, 0.0495], ["As", 0.8947, 0.1133, 0.0408], ["As", 0.6219, 0.8691, 0.0467], ["As", 0.903, 0.625, 0.0417], ["Al", 0.0199, 0.2272, 0.9955], ["In", 0.2274, 0.0092, 0.0055], ["Al", 0.9871, 0.7089, 0.9763], ["In", 0.2859, 0.4559, 0.9986], ["Al", 0.5023, 0.2505, 0.9984], ["In", 0.789, 0.9466, 0.0032], ["Al", 0.5184, 0.748, 0.9989], ["In", 0.7305, 0.5123, 0.017], ["O", 0.1163, 0.1314, 0.9744], ["Ga", 0.1684, 0.7343, 0.5966], ["Ga", 0.7851, 0.4038, 0.6535], ["O", 0.0196, 0.6004, 0.7214], ["O", 0.4601, 0.9323, 0.8011], ["O", 0.5951, 0.2716, 0.8808], ["O", 0.646, 0.6499, 0.6106], ["O", 0.6982, 0.8228, 0.4851], ["Ga", 0.1627, 0.0878, 0.9207], ["Ga", 0.0057, 0.9081, 0.5363], ["Ga", 0.1677, 0.3798, 0.5746], ["O", 0.2662, 0.2026, 0.9064], ["O", 0.921, 0.0984, 0.8193], ["O", 0.9351, 0.3006, 0.9606], ["Ga", 0.9757, 0.0177, 0.8642], ["O", 0.1826, 0.7951, 0.7072], ["O", 0.6191, 0.4724, 0.7599], ["O", 0.1257, 0.9664, 0.8791], ["O", 0.3082, 0.4167, 0.5536], ["Ga", 0.3296, 0.7534, 0.526], ["O", 0.7185, 0.6166, 0.5246], ["O", 0.8053, 0.2487, 0.6553], ["O", 0.6253, 0.896, 0.5672], ["O", 0.1483, 0.5361, 0.794], ["O", 0.2469, 0.7971, 0.8181], ["O", 0.2439, 0.3854, 0.8473], ["Ga", 0.5363, 0.5758, 0.7952], ["O", 0.6903, 0.7952, 0.682], ["Ga", 0.6189, 0.0039, 0.6081], ["Ga", 0.6493, 0.6967, 0.7216], ["O", 0.4529, 0.7954, 0.6447], ["Ga", 0.3836, 0.2676, 0.7263], ["O", 0.4449, 0.1406, 0.7534], ["Ga", 0.8147, 0.8567, 0.918], ["O", 0.9228, 0.2305, 0.5734], ["O", 0.6866, 0.5723, 0.8222], ["Ga", 0.2016, 0.1785, 0.5079], ["O", 0.6375, 0.0887, 0.817], ["Ga", 0.0644, 0.8942, 0.7139], ["O", 0.3112, 0.337, 0.7739], ["O", 0.4318, 0.4123, 0.7091], ["Ga", 0.6783, 0.6064, 0.938], ["Ga", 0.56, 0.3751, 0.5097], ["O", 0.57, 0.7213, 0.767], ["Ga", 0.4386, 0.4318, 0.5864], ["O", 0.4136, 0.3575, 0.8988], ["O", 0.1146, 0.0461, 0.7145], ["O", 0.3059, 0.6498, 0.6839], ["O", 0.7663, 0.4036, 0.5967], ["Ga", 0.4145, 0.8069, 0.8317], ["O", 0.0142, 0.2679, 0.6989], ["O", 0.9054, 0.377, 0.8874], ["Ga", 0.2579, 0.3602, 0.9027], ["O", 0.948, 0.4525, 0.6511], ["Ga", 0.8684, 0.0187, 0.774], ["Ga", 0.8931, 0.1639, 0.6888], ["Ga", 0.1756, 0.381, 0.7974], ["Ga", 0.3402, 0.5, 0.677], ["O", 0.3227, 0.8938, 0.5495], ["O", 0.8657, 0.6562, 0.6499], ["O", 0.7624, 0.4851, 0.9549], ["O", 0.2442, 0.2177, 0.7064], ["O", 0.9811, 0.5825, 0.9417], ["O", 0.1283, 0.2953, 0.6187], ["O", 0.5215, 0.0098, 0.5031], ["O", 0.5791, 0.7946, 0.8412], ["Ga", 0.7063, 0.5401, 0.5743], ["O", 0.0728, 0.7704, 0.5532], ["Ga", 0.7873, 0.2383, 0.5988], ["O", 0.4194, 0.5274, 0.6283], ["O", 0.9044, 0.438, 0.7794], ["O", 0.7658, 0.8946, 0.7848], ["O", 0.8623, 0.8385, 0.5425], ["O", 0.1413, 0.1195, 0.4616], ["Ga", 0.2033, 0.8358, 0.87], ["Ga", 0.6239, 0.1406, 0.5036], ["O", 0.8001, 0.6773, 0.7399], ["Ga", 0.4881, 0.0881, 0.8025], ["Ga", 0.3161, 0.8172, 0.6706], ["O", 0.4081, 0.1842, 0.8373], ["Ga", 0.6573, 0.6769, 0.8613], ["O", 0.4681, 0.833, 0.9623], ["O", 0.8307, 0.0139, 0.6959], ["O", 0.618, 0.3726, 0.6589], ["O", 0.8833, 0.8156, 0.9668], ["Ga", 0.593, 0.4538, 0.705], ["Ga", 0.6509, 0.0997, 0.9306], ["O", 0.2312, 0.7324, 0.485], ["Ga", 0.2382, 0.6402, 0.8235], ["O", 0.3966, 0.3356, 0.9806], ["O", 0.8599, 0.6114, 0.5774], ["O", 0.2817, 0.1194, 0.5496], ["O", 0.6094, 0.1863, 0.972], ["O", 0.1597, 0.5081, 0.4891], ["Ga", 0.4795, 0.9225, 0.5456], ["Ga", 0.5511, 0.2397, 0.6422], ["O", 0.5011, 0.4344, 0.8258], ["O", 0.3946, 0.9002, 0.4531], ["Ga", 0.5457, 0.4202, 0.8789], ["O", 0.1866, 0.4667, 0.6827], ["O", 0.9927, 0.8483, 0.669], ["Ga", 0.1458, 0.6434, 0.688], ["O", 0.0751, 0.2683, 0.7826], ["O", 0.9806, 0.6311, 0.4954], ["O", 0.6221, 0.6453, 0.986], ["O", 0.1008, 0.6373, 0.6323], ["O", 0.0157, 0.1345, 0.8992], ["Ga", 0.4087, 0.9303, 0.9273], ["O", 0.6842, 0.3007, 0.4907], ["O", 0.6017, 0.6305, 0.4522], ["O", 0.347, 0.9709, 0.6908], ["O", 0.7678, 0.4786, 0.7005], ["Ga", 0.4211, 0.1712, 0.5662], ["O", 0.5855, 0.5622, 0.8961], ["O", 0.4662, 0.0358, 0.5883], ["Ga", 0.5108, 0.6575, 0.6407], ["Ga", 0.6054, 0.8733, 0.7871], ["Ga", 0.7536, 0.7516, 0.6322], ["O", 0.2725, 0.9904, 0.9451], ["Ga", 0.6978, 0.1988, 0.8476], ["Ga", 0.9115, 0.2614, 0.7904], ["O", 0.9915, 0.9449, 0.4852], ["O", 0.7422, 0.7171, 0.9053], ["O", 0.5916, 0.9579, 0.7365], ["O", 0.5919, 0.02, 0.6618], ["O", 0.4006, 0.6427, 0.8177], ["O", 0.4372, 0.2843, 0.6052], ["O", 0.563, 0.4669, 0.5553], ["Ga", 0.1374, 0.6105, 0.9256], ["Ga", 0.6915, 0.9464, 0.6944], ["O", 0.7474, 0.0753, 0.5274], ["O", 0.7721, 0.1498, 0.8955], ["O", 0.5048, 0.2343, 0.5261], ["Ga", 0.7503, 0.4527, 0.7923], ["O", 0.2863, 0.2853, 0.4796], ["Ga", 0.2387, 0.9834, 0.5852], ["O", 0.9697, 0.9003, 0.7587], ["O", 0.3587, 0.8537, 0.8822], ["O", 0.1779, 0.672, 0.8765], ["Ga", 0.0605, 0.1492, 0.6014], ["Ga", 0.9042, 0.449, 0.935], ["O", 0.448, 0.4632, 0.4799], ["Ga", 0.6058, 0.7025, 0.5008], ["Ga", 0.9016, 0.2353, 0.909], ["Ga", 0.2387, 0.0776, 0.6781], ["O", 0.9623, 0.0958, 0.6405], ["O", 0.5619, 0.6025, 0.6906], ["O", 0.0407, 0.4716, 0.5694], ["Ga", 0.7356, 0.9227, 0.5266], ["O", 0.2059, 0.0887, 0.6257], ["O", 0.8806, 0.161, 0.7478], ["O", 0.7246, 0.9653, 0.9446], ["O", 0.8867, 0.898, 0.874], ["O", 0.9314, 0.395, 0.4902], ["O", 0.1102, 0.2727, 0.5383], ["Ga", 0.1094, 0.195, 0.7341], ["O", 0.611, 0.1125, 0.4482], ["O", 0.7723, 0.3036, 0.8144], ["Ga", 0.873, 0.7798, 0.7748], ["O", 0.2499, 0.6491, 0.5582], ["O", 0.0802, 0.0132, 0.5684], ["O", 0.2281, 0.8547, 0.6227], ["O", 0.6499, 0.1664, 0.6038], ["Ga", 0.9987, 0.567, 0.7762], ["O", 0.7783, 0.9052, 0.6209], ["Ga", 0.4329, 0.1958, 0.8929], ["Ga", 0.4817, 0.0437, 0.7067], ["Ga", 0.8745, 0.5948, 0.6992], ["Ga", 0.2959, 0.4306, 0.4967], ["Ga", 0.9682, 0.5663, 0.613], ["Ga", 0.9047, 0.9527, 0.6481], ["Ga", 0.8655, 0.684, 0.5292], ["Ga", 0.3841, 0.3335, 0.8225], ["O", 0.4996, 0.0614, 0.9112], ["Ga", 0.1284, 0.6527, 0.5169], ["O", 0.1298, 0.7227, 0.9623], ["O", 0.2093, 0.4721, 0.9366], ["O", 0.9509, 0.6839, 0.8056], ["O", 0.4831, 0.753, 0.5279], ["Ga", 0.0773, 0.3703, 0.6639], ["O", 0.4609, 0.1884, 0.6823], ["Ga", 0.9661, 0.3468, 0.5388]]}, "structure_after_r2scan": {"lattice_angstrom": [[11.771, 0.0, 0.0], [0.0, 11.771, 0.0], [0.0, 0.0, 33.617]], "sites_fractional": [["Al", 0.0341, 0.0157, 0.4462], ["In", 0.2321, 0.2322, 0.4217], ["Al", 0.0134, 0.489, 0.4675], ["In", 0.278, 0.7923, 0.4288], ["Al", 0.5036, 0.9914, 0.4496], ["In", 0.7239, 0.2395, 0.4321], ["Al", 0.5049, 0.5228, 0.4349], ["In", 0.7317, 0.7447, 0.4258], ["As", 0.094, 0.3858, 0.3986], ["As", 0.3955, 0.119, 0.394], ["As", 0.1087, 0.885, 0.3935], ["As", 0.3774, 0.627, 0.3913], ["As", 0.6063, 0.3833, 0.3917], ["As", 0.8921, 0.1261, 0.4003], ["As", 0.6032, 0.8839, 0.3908], ["As", 0.8986, 0.6196, 0.4018], ["Al", 0.9965, 0.2512, 0.3521], ["In", 0.2529, 0.0031, 0.3496], ["Al", 0.9979, 0.7484, 0.3521], ["In", 0.2411, 0.4937, 0.3511], ["Al", 0.4964, 0.2492, 0.3494], ["In", 0.7546, 0.0025, 0.3521], ["Al", 0.5, 0.7495, 0.3488], ["In", 0.7581, 0.5067, 0.3521], ["As", 0.1142, 0.125, 0.3064], ["As", 0.3858, 0.375, 0.3064], ["As", 0.1142, 0.625, 0.3064], ["As", 0.3858, 0.875, 0.3064], ["As", 0.6142, 0.125, 0.3064], ["As", 0.8858, 0.375, 0.3064], ["As", 0.6142, 0.625, 0.3064], ["As", 0.8858, 0.875, 0.3064], ["Al", 0.0, 0.0, 0.2626], ["In", 0.25, 0.25, 0.2626], ["Al", 0.0, 0.5, 0.2626], ["In", 0.25, 0.75, 0.2626], ["Al", 0.5, 0.0, 0.2626], ["In", 0.75, 0.25, 0.2626], ["Al", 0.5, 0.5, 0.2626], ["In", 0.75, 0.75, 0.2626], ["As", 0.1142, 0.375, 0.2188], ["As", 0.3858, 0.125, 0.2188], ["As", 0.1142, 0.875, 0.2188], ["As", 0.3858, 0.625, 0.2188], ["As", 0.6142, 0.375, 0.2188], ["As", 0.8858, 0.125, 0.2188], ["As", 0.6142, 0.875, 0.2188], ["As", 0.8858, 0.625, 0.2188], ["Al", 0.0, 0.25, 0.1751], ["In", 0.25, 0.0, 0.1751], ["Al", 0.0, 0.75, 0.1751], ["In", 0.25, 0.5, 0.1751], ["Al", 0.5, 0.25, 0.1751], ["In", 0.75, 0.0, 0.1751], ["Al", 0.5, 0.75, 0.1751], ["In", 0.75, 0.5, 0.1751], ["As", 0.1142, 0.125, 0.1313], ["As", 0.3858, 0.375, 0.1313], ["As", 0.1142, 0.625, 0.1313], ["As", 0.3858, 0.875, 0.1313], ["As", 0.6142, 0.125, 0.1313], ["As", 0.8858, 0.375, 0.1313], ["As", 0.6142, 0.625, 0.1313], ["As", 0.8858, 0.875, 0.1313], ["Al", 0.0065, 0.9945, 0.0871], ["In", 0.2551, 0.2444, 0.0867], ["Al", 0.0062, 0.496, 0.0864], ["In", 0.2457, 0.7528, 0.0847], ["Al", 0.5023, 0.999, 0.0878], ["In", 0.7548, 0.2428, 0.0869], ["Al", 0.4944, 0.5044, 0.0878], ["In", 0.7577, 0.7449, 0.0884], ["As", 0.1174, 0.368, 0.0406], ["As", 0.3928, 0.1192, 0.042], ["As", 0.0991, 0.8642, 0.0404], ["As", 0.3851, 0.6258, 0.0394], ["As", 0.6041, 0.367, 0.0485], ["As", 0.893, 0.117, 0.041], ["As", 0.6205, 0.8711, 0.0461], ["As", 0.9037, 0.6288, 0.0416], ["Al", 0.0204, 0.2282, 0.996], ["In", 0.2281, 0.0111, 0.0059], ["Al", 0.9911, 0.7162, 0.9772], ["In", 0.2856, 0.4582, 0.9994], ["Al", 0.4995, 0.2556, 0.9976], ["In", 0.7883, 0.95, 0.004], ["Al", 0.5186, 0.749, 0.9988], ["In", 0.7321, 0.5137, 0.0172], ["O", 0.1155, 0.1314, 0.9743], ["Ga", 0.1683, 0.7267, 0.5961], ["Ga", 0.7828, 0.3985, 0.6543], ["O", 0.0189, 0.597, 0.721], ["O", 0.4603, 0.9323, 0.8015], ["O", 0.5956, 0.2747, 0.8805], ["O", 0.6441, 0.6434, 0.6107], ["O", 0.6951, 0.818, 0.4857], ["Ga", 0.163, 0.0895, 0.9213], ["Ga", 0.0032, 0.8995, 0.5365], ["Ga", 0.1665, 0.3717, 0.5755], ["O", 0.2665, 0.2039, 0.9067], ["O", 0.9215, 0.0986, 0.8195], ["O", 0.9374, 0.3032, 0.9606], ["Ga", 0.9767, 0.0201, 0.8651], ["O", 0.1809, 0.7907, 0.7071], ["O", 0.6196, 0.4711, 0.7605], ["O", 0.126, 0.9674, 0.879], ["O", 0.3067, 0.4088, 0.5543], ["Ga", 0.3268, 0.7469, 0.5252], ["O", 0.7145, 0.6103, 0.5244], ["O", 0.8063, 0.2442, 0.6555], ["O", 0.6217, 0.8893, 0.5682], ["O", 0.1489, 0.5355, 0.7935], ["O", 0.2451, 0.7986, 0.8182], ["O", 0.2384, 0.3843, 0.8479], ["Ga", 0.5352, 0.5749, 0.7957], ["O", 0.6871, 0.7892, 0.681], ["Ga", 0.6137, 0.9991, 0.6081], ["Ga", 0.6486, 0.6917, 0.7212], ["O", 0.451, 0.789, 0.645], ["Ga", 0.3819, 0.2632, 0.7277], ["O", 0.4451, 0.1363, 0.754], ["Ga", 0.8152, 0.86, 0.9187], ["O", 0.9194, 0.224, 0.574], ["O", 0.6868, 0.5734, 0.8222], ["Ga", 0.1988, 0.1705, 0.5083], ["O", 0.6384, 0.0918, 0.8168], ["Ga", 0.0638, 0.8906, 0.7149], ["O", 0.3112, 0.333, 0.7755], ["O", 0.4294, 0.4075, 0.7099], ["Ga", 0.6796, 0.6092, 0.9384], ["Ga", 0.5575, 0.3682, 0.5095], ["O", 0.5701, 0.718, 0.7665], ["Ga", 0.4368, 0.4248, 0.5867], ["O", 0.4112, 0.359, 0.8951], ["O", 0.1126, 0.0424, 0.7146], ["O", 0.3038, 0.644, 0.684], ["O", 0.7592, 0.3969, 0.5979], ["Ga", 0.4127, 0.8076, 0.832], ["O", 0.0126, 0.2624, 0.6994], ["O", 0.9058, 0.3805, 0.8878], ["Ga", 0.2566, 0.3614, 0.9038], ["O", 0.9457, 0.4476, 0.6513], ["Ga", 0.8661, 0.0166, 0.7753], ["Ga", 0.892, 0.1581, 0.6891], ["Ga", 0.1748, 0.3794, 0.7978], ["Ga", 0.338, 0.4942, 0.6774], ["O", 0.319, 0.8868, 0.5494], ["O", 0.8653, 0.6528, 0.6487], ["O", 0.7627, 0.4868, 0.9544], ["O", 0.243, 0.2128, 0.7075], ["O", 0.982, 0.5861, 0.9427], ["O", 0.1256, 0.288, 0.6197], ["O", 0.5184, 0.0045, 0.5036], ["O", 0.5779, 0.7927, 0.8405], ["Ga", 0.703, 0.5333, 0.574], ["O", 0.0706, 0.7624, 0.5534], ["Ga", 0.7842, 0.2329, 0.5992], ["O", 0.4186, 0.5203, 0.6287], ["O", 0.9037, 0.4374, 0.7791], ["O", 0.7639, 0.8922, 0.7852], ["O", 0.8599, 0.8291, 0.5427], ["O", 0.1394, 0.1127, 0.462], ["Ga", 0.2025, 0.8358, 0.8708], ["Ga", 0.6221, 0.134, 0.5041], ["O", 0.8003, 0.6776, 0.739], ["Ga", 0.4882, 0.088, 0.8036], ["Ga", 0.3144, 0.8124, 0.6705], ["O", 0.4085, 0.1838, 0.838], ["Ga", 0.6586, 0.6781, 0.8617], ["O", 0.4712, 0.832, 0.9608], ["O", 0.8264, 0.0098, 0.6955], ["O", 0.617, 0.3629, 0.6617], ["O", 0.8854, 0.8209, 0.9669], ["Ga", 0.5906, 0.4496, 0.7062], ["Ga", 0.6507, 0.1013, 0.931], ["O", 0.2274, 0.7266, 0.4847], ["Ga", 0.2371, 0.6413, 0.8235], ["O", 0.3929, 0.3378, 0.9779], ["O", 0.8578, 0.5994, 0.5763], ["O", 0.2794, 0.1119, 0.5501], ["O", 0.6054, 0.1927, 0.9701], ["O", 0.1588, 0.5002, 0.4893], ["Ga", 0.4762, 0.9152, 0.5454], ["Ga", 0.5481, 0.2337, 0.6431], ["O", 0.499, 0.437, 0.826], ["O", 0.3963, 0.8908, 0.4539], ["Ga", 0.5472, 0.4228, 0.879], ["O", 0.1847, 0.4608, 0.6824], ["O", 0.9881, 0.8424, 0.6713], ["Ga", 0.1438, 0.6394, 0.6875], ["O", 0.0731, 0.2675, 0.7823], ["O", 0.9781, 0.6207, 0.4955], ["O", 0.6224, 0.6464, 0.9862], ["O", 0.0987, 0.6314, 0.632], ["O", 0.017, 0.1387, 0.8988], ["Ga", 0.4091, 0.9314, 0.9275], ["O", 0.6825, 0.2937, 0.4916], ["O", 0.5997, 0.6254, 0.4519], ["O", 0.3444, 0.9654, 0.6913], ["O", 0.7655, 0.4797, 0.6999], ["Ga", 0.4181, 0.165, 0.5665], ["O", 0.5871, 0.5643, 0.8961], ["O", 0.4627, 0.0292, 0.5884], ["Ga", 0.5094, 0.6511, 0.6409], ["Ga", 0.6035, 0.8697, 0.7871], ["Ga", 0.752, 0.7469, 0.6312], ["O", 0.2731, 0.9915, 0.945], ["Ga", 0.6983, 0.2001, 0.8483], ["Ga", 0.9107, 0.2577, 0.7906], ["O", 0.9888, 0.939, 0.4858], ["O", 0.7417, 0.7212, 0.9056], ["O", 0.5893, 0.9512, 0.7362], ["O", 0.5876, 0.0129, 0.6619], ["O", 0.399, 0.644, 0.8173], ["O", 0.4354, 0.2777, 0.6059], ["O", 0.5605, 0.4601, 0.5555], ["Ga", 0.136, 0.6122, 0.9256], ["Ga", 0.6886, 0.94, 0.6939], ["O", 0.7437, 0.0678, 0.5292], ["O", 0.7731, 0.1523, 0.8958], ["O", 0.5027, 0.2284, 0.5269], ["Ga", 0.7506, 0.4526, 0.7932], ["O", 0.2842, 0.2779, 0.4809], ["Ga", 0.2359, 0.9769, 0.5852], ["O", 0.9678, 0.8988, 0.7594], ["O", 0.358, 0.8552, 0.8821], ["O", 0.1773, 0.6718, 0.876], ["Ga", 0.0581, 0.1423, 0.6014], ["Ga", 0.9058, 0.4522, 0.9359], ["O", 0.4464, 0.4557, 0.4797], ["Ga", 0.6027, 0.6972, 0.5003], ["Ga", 0.9022, 0.2388, 0.9095], ["Ga", 0.2375, 0.074, 0.6784], ["O", 0.9622, 0.089, 0.6412], ["O", 0.5586, 0.5974, 0.691], ["O", 0.0396, 0.4629, 0.5698], ["Ga", 0.7333, 0.9151, 0.5277], ["O", 0.2039, 0.0816, 0.6261], ["O", 0.8772, 0.1573, 0.748], ["O", 0.7238, 0.9678, 0.9447], ["O", 0.8851, 0.9021, 0.8742], ["O", 0.9333, 0.3837, 0.4899], ["O", 0.1087, 0.2624, 0.54], ["Ga", 0.1079, 0.1907, 0.7346], ["O", 0.6122, 0.105, 0.4489], ["O", 0.7725, 0.3027, 0.8141], ["Ga", 0.8715, 0.7781, 0.7749], ["O", 0.2486, 0.6417, 0.5578], ["O", 0.0773, 0.0057, 0.5689], ["O", 0.2266, 0.8475, 0.6226], ["O", 0.6475, 0.1603, 0.6052], ["Ga", 0.999, 0.5651, 0.776], ["O", 0.7786, 0.8999, 0.6206], ["Ga", 0.4315, 0.1958, 0.8937], ["Ga", 0.4789, 0.0385, 0.7073], ["Ga", 0.8743, 0.5939, 0.6985], ["Ga", 0.2946, 0.4236, 0.4972], ["Ga", 0.9664, 0.5595, 0.6124], ["Ga", 0.903, 0.9467, 0.6488], ["Ga", 0.8624, 0.675, 0.5285], ["Ga", 0.3817, 0.3347, 0.8253], ["O", 0.5001, 0.0616, 0.9107], ["Ga", 0.1261, 0.6448, 0.5163], ["O", 0.1313, 0.7304, 0.9599], ["O", 0.2076, 0.474, 0.9365], ["O", 0.9505, 0.6821, 0.8052], ["O", 0.4804, 0.7468, 0.5279], ["Ga", 0.0744, 0.3648, 0.6642], ["O", 0.4562, 0.1822, 0.6827], ["Ga", 0.9657, 0.3384, 0.5389]]}, "definitions": "The barrier for holes is the channel's valence edge less the insulator's, and that for electrons is the insulator's conduction edge less the channel's. By our own rule, the glass's valence edge passes over one filled level for every 20 anions, which in oxides usually puts it 0.2 to 0.7 eV under the highest, and with nitrogen can put it further. Its conduction edge passes over up to as many empty levels that are spread over fewer than ten atoms.", "run_times": ["r²SCAN and HSE06 on the channel's crystal in our DFT code (8 atoms): 322 s on 16 vCPUs (Intel Xeon).", "melt, quench and vibrations of the glass with PET-MAD, 6 runs (125 atoms): 2,142 to 2,286 s each on 4 vCPUs (AMD EPYC).", "r²SCAN relaxation of the glass in our DFT code, 6 runs (125 atoms): 135 to 645 s each on 16 vCPUs (AMD EPYC, Intel Xeon).", "levels of the glass in our DFT code, once with HSE06 and twice with dielectric-dependent PBE0, 6 runs (125 atoms): 434 to 827 s each on 16 vCPUs (AMD EPYC).", "melt and quench of the insulator on the channel with PET-MAD, 10 runs (270 atoms): 627 to 1,713 s each on 16 vCPUs (AMD EPYC, Intel Xeon).", "r²SCAN relaxation of the stack in our DFT code, 10 runs (270 atoms): 322 to 541 s each on 16 vCPUs (AMD EPYC, Intel Xeon)."]}